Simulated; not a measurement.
{"formula": "GdSi", "space_group": "Pnma", "property": "relaxed structure and formation energy", "method": {"name": "r²SCAN", "program": "dft", "known_error": "On alloys and other crystals with few anions or none in our tests, it missed measured formation enthalpies by 0.05 eV per atom and volumes by 1.5% on average. Its competing phases and elements may have used one too. Put on one zero, their energies agreed within 0.13 meV per atom in nine of ten, but about one magnetic run in fifty ended in another state."}, "notes": ["A learned potential took the relaxation's first steps, and DFT finished it. No distortion of lower symmetry was looked for, except any that an order of spins or orbitals brings, so the crystal may be unstable against one.", "The hull is built from a list of measured and predicted phases of these elements, in the same method. Most of those were relaxed by a learned potential and then loosely by DFT, which in a few left the potential's cell as it was.", "The states at the Fermi level are averaged over about 0.1 eV.", "The formation energy is relative to ferromagnetic hcp Gd and diamond Si.", "A real form can lie above another if it is made at high pressure or temperature. DFT can also misrank two forms, as r²SCAN puts rutile above anatase, and hcp Co above bcc.", "r²SCAN can choose the wrong magnetic order in a metal."], "caution": "Some of these results are doubtful; see the notes after them.", "values": {"formation_energy_eV_per_atom": -0.837, "energy_above_hull_meV_per_atom": 13, "cohesive_energy_eV_per_atom": 5.18, "band_gap_eV": 0.0, "states_at_fermi_level_per_eV_per_atom": 0.32, "unenhanced_sommerfeld_coefficient_mJ_per_K2_per_mol_of_atoms": 0.74, "density_g_per_cm3": 6.89, "volume_Å3_per_atom": 22.33, "magnetic_order": "antiferromagnetic", "kind_of_order_is_decided_in_this_method": false, "net_moment_μB_per_formula_unit": 0.0, "dimensions_of_bonding": 3, "is_polar": false, "nearest_neighbours_Å": {"Si–Si": 2.48, "Gd–Si": 2.99}, "neighbours": {"Gd": "7 Si at 2.99 to 3.18 Å and 6 Gd (4 at 3.65 and 2 at 3.70 Å)", "Si": "2 Si at 2.48 Å (102° apart) and 7 Gd at 2.99 to 3.18 Å"}, "lowest_mixture_of_other_formulas": [{"formula": "Gd5Si4", "space_group": "Pnma", "share_of_atoms": 0.7, "formation_energy_eV_per_atom": -0.817, "structure_is_from": "the Materials Project"}, {"formula": "Gd10Si17", "space_group": "Imm2", "share_of_atoms": 0.3, "formation_energy_eV_per_atom": -0.691, "structure_is_by_analogy": true}], "energy_above_that_mixture_meV_per_atom": -58}, "measured": ["Measured at an unlisted temperature: a = 7.973 Å, b = 3.858 Å and c = 5.753 Å (Nagaki and Simon, Acta Crystallographica C, 1990; COD 9007791). The relaxed volume is 0.9% larger. In the measured cell, the relaxed fractional coordinates put every atom within 0.02 Å of its measured place.", "The measured magnetic order is antiferromagnetic, by magnetisation measurements, on a single crystal, at low temperature (Li et al., arXiv:1502.00774, 2015).", "The measured Néel temperature is about 54.3 K, the upper of two close transitions, by magnetisation measurements, on a single crystal (Li et al., arXiv:1502.00774, 2015).", "A real order can be non-collinear, or repeat over a longer distance than any of the few arrangements that are calculated.", "Measured: density 6.976 g/cm³ (X-ray).", "Measured: saturation moment per atom 3.65 μB (single crystal, in a saturating field, 4.2 K, pulsed-field magnetization up to 40 T).", "Measured: volume 22.12 Å³/atom (diffraction)."], "structure": {"cell": {"a": 8.016, "b": 3.869, "c": 5.76}, "sites": [["Gd", "4c", 0.1788, 0.25, 0.1143], ["Si", "4c", 0.037, 0.25, 0.6248]], "relaxed_in": "r²SCAN", "before_relaxation": {"source": "a measured one from the Crystallography Open Database", "space_group": "Pnma", "cell": {"a": 7.973, "b": 3.858, "c": 5.753}, "sites": [["Gd", "4c", 0.1791, 0.25, 0.1143], ["Si", "4c", 0.0371, 0.25, 0.6269]]}}, "notes_on_the_results": {"notes": ["The crystal lies 13 meV per atom above another structure of this formula, one built by analogy with a form of YSi, in space group Cmcm. That structure has a formation energy of −0.850 eV per atom and 22.2 Å³ per atom, and is listed with 4 atoms in its primitive cell. On its own mesh of k-points, that structure's gap is zero in r²SCAN.", "The relaxed crystal is itself among the listed phases, one from the Materials Project, and the Materials Project or the COD lists a sample in its space group.", "The magnetic order is undecided, since the lowest states are too close to rank with confidence."]}, "run_times": {"relaxation_and_ground_state": ["r²SCAN single point, 5 runs (8 atoms, spin-polarised): from 10 s (48 k-points) to 46 s (240 k-points, light settings) on 4 vCPUs, summing to 2.3 min.", "r²SCAN single point, 16 runs (spin-polarised): from 10 s (8 atoms, 240 k-points, light settings) to 96 s (16 atoms, 280 k-points) on 16 vCPUs (AMD EPYC), summing to 5.9 min.", "r²SCAN relaxation, 4 runs (spin-polarised): from 11 s (8 atoms, 210 k-points, 5 steps) to 41 s (16 atoms, 120 k-points, 5 steps) on 16 vCPUs (AMD EPYC), summing to 1.8 min.", "r²SCAN single point with band energies (16 atoms, 280 k-points, bands at 192 k-points, spin-polarised): 71 s on 16 vCPUs (AMD EPYC).", "Together these used 2.5 vCPU-hours."]}}